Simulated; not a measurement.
{"formula": "FeSnF6", "space_group": "P-1", "property": "infrared spectrum", "method": {"name": "r²SCAN+U (U = 2.5 eV on Fe), from the harmonic vibrations at Γ and the Born charges, with those charges from Berry phases, and with the electronic permittivity in HSE06", "program": "dft", "known_error": "In our tests of r²SCAN on 200 measured infrared and Raman lines of 41 crystals, half of the frequencies were within 1.6% and nine in ten within 7%, soft ones worst, but no intensity was compared with a measurement; none of those tests was on a magnet."}, "notes": ["In our tests HSE06's electronic permittivity was 5% below the measured one in MnO, and 7 to 25% below PBEsol+U's in four oxides.", "By symmetry, the optical modes are 9Ag, seen in Raman spectra alone; and 12Au, seen in infrared spectra alone.", "The lines are at their harmonic, transverse frequencies. Stability away from Γ wasn't calculated. Intensities are areas, averaged over directions and for a mole of the formula as it's written. A relative one has the largest as 100, and is null where symmetry forbids the line. Only the main shares of the kinetic energy are given. A line with no motion named may still stretch bonds.", "The values leave out spin–orbit coupling.", "The remaining notes are on the crystal's structure and ground state.", "In our tests on five chlorides and bromides, the gap in r²SCAN with a U was up to 1.5 eV too narrow. We have tested no fluoride, whose gap may be several eV too narrow.", "r²SCAN+U can choose the wrong magnetic order, or give one to a crystal that really has none.", "With a U, an order of the d orbitals can distort a crystal far more than it really does."], "caution": "Some of these results are doubtful; see the notes after them.", "values": {"infrared_active_lines": 12, "strongest_line_cm-1": 546, "its_intensity_km_per_mol": 386, "total_intensity_km_per_mol": 1861, "highest_polar_longitudinal_frequency_cm-1": 640, "lines": [{"frequency_cm-1": 84, "symmetry": "Ag", "relative_intensity": null, "raman_active": true, "kinetic_energy": "F 100%"}, {"frequency_cm-1": 114, "symmetry": "Ag", "relative_intensity": null, "raman_active": true, "kinetic_energy": "F 100%"}, {"frequency_cm-1": 141, "symmetry": "Au", "relative_intensity": 15, "raman_active": false, "kinetic_energy": "F 86%"}, {"frequency_cm-1": 144, "symmetry": "Au", "relative_intensity": 11, "raman_active": false, "kinetic_energy": "F 90%"}, {"frequency_cm-1": 178, "symmetry": "Au", "relative_intensity": 16, "raman_active": false, "kinetic_energy": "F 65%, Fe 34%"}, {"frequency_cm-1": 183, "symmetry": "Au", "relative_intensity": 15, "raman_active": false, "kinetic_energy": "F 45%, Fe 33%, Sn 22%"}, {"frequency_cm-1": 190, "symmetry": "Au", "relative_intensity": 18, "raman_active": false, "kinetic_energy": "F 42%, Fe 34%, Sn 24%"}, {"frequency_cm-1": 202, "symmetry": "Au", "relative_intensity": 36, "raman_active": false, "kinetic_energy": "F 73%, Sn 24%"}, {"frequency_cm-1": 202, "symmetry": "Ag", "relative_intensity": null, "raman_active": true, "kinetic_energy": "F 100%"}, {"frequency_cm-1": 253, "symmetry": "Ag", "relative_intensity": null, "raman_active": true, "kinetic_energy": "F 100%"}, {"frequency_cm-1": 256, "symmetry": "Ag", "relative_intensity": null, "raman_active": true, "kinetic_energy": "F 100%"}, {"frequency_cm-1": 271, "symmetry": "Ag", "relative_intensity": null, "raman_active": true, "kinetic_energy": "F 100%"}, {"frequency_cm-1": 301, "symmetry": "Au", "relative_intensity": 35, "raman_active": false, "kinetic_energy": "F 47%, Fe 35%, Sn 18%", "motion": "stretches Fe–F"}, {"frequency_cm-1": 304, "symmetry": "Au", "relative_intensity": 35, "raman_active": false, "kinetic_energy": "F 46%, Fe 34%, Sn 20%", "motion": "stretches Fe–F"}, {"frequency_cm-1": 316, "symmetry": "Au", "relative_intensity": 11, "raman_active": false, "kinetic_energy": "Fe 45%, F 34%, Sn 20%", "motion": "stretches Fe–F"}, {"frequency_cm-1": 368, "symmetry": "Ag", "relative_intensity": null, "raman_active": true, "kinetic_energy": "F 100%", "motion": "stretches Sn–F"}, {"frequency_cm-1": 468, "symmetry": "Ag", "relative_intensity": null, "raman_active": true, "kinetic_energy": "F 100%", "motion": "stretches Sn–F"}, {"frequency_cm-1": 546, "symmetry": "Au", "relative_intensity": 100, "raman_active": false, "kinetic_energy": "F 86%", "motion": "stretches Sn–F"}, {"frequency_cm-1": 554, "symmetry": "Au", "relative_intensity": 99, "raman_active": false, "kinetic_energy": "F 84%, Sn 15%", "motion": "stretches Sn–F"}, {"frequency_cm-1": 560, "symmetry": "Au", "relative_intensity": 91, "raman_active": false, "kinetic_energy": "F 84%, Sn 16%", "motion": "stretches Sn–F"}, {"frequency_cm-1": 604, "symmetry": "Ag", "relative_intensity": null, "raman_active": true, "kinetic_energy": "F 100%", "motion": "stretches Sn–F and Fe–F"}]}, "structure": {"cell": {"a": 5.111, "b": 5.171, "c": 5.579, "alpha": 63.43, "beta": 63.11, "gamma": 60.94}, "sites": [["Fe", "1a", 0, 0, 0], ["Sn", "1h", 0.5, 0.5, 0.5], ["F", "2i", 0.1246, 0.3868, 0.7454], ["F", "2i", 0.2512, 0.8671, 0.2605], ["F", "2i", 0.3928, 0.7468, 0.7382]], "relaxed_in": "r²SCAN+U (U = 2.5 eV on Fe)", "starting_structure": "a calculated one from the Materials Project"}, "ground_state": {"method": "r²SCAN+U", "program": "dft", "energy_above_hull_meV_per_atom": 0, "magnetic_order": "antiferromagnetic"}, "notes_on_the_results": {"notes": ["The second strongest line, at 554 cm⁻¹, is 99% as strong as the strongest, so a small error could make them change places.", "The Born charges, as means over directions and each element's atoms, are 2.38 for Fe, 3.83 for Sn and −1.03 for F.", "The remaining notes are on the crystal's structure and ground state.", "The crystal's relaxation began in space group R-3 with 8 atoms in the primitive cell, and didn't keep that symmetry."]}, "run_times": {"this_property": ["r²SCAN+U finite-difference Γ-point phonons with their ground state (16 atoms, 72 k-points, spin-polarised): 41 min on 16 vCPUs (AMD EPYC).", "r²SCAN+U single point with Berry-phase polarisation, 25 runs (16 atoms, 120 k-points, spin-polarised): 70 s to 5.0 min each on 16 vCPUs, summing to 60 min.", "HSE06 single point (16 atoms, 24 k-points, spin-polarised): 9.2 min on 16 vCPUs (AMD EPYC).", "HSE06 DFPT permittivity and Born charges with their ground state (16 atoms, 24 k-points, spin-polarised): 23 min on 32 vCPUs (Intel Xeon).", "Together these used 42 vCPU-hours."]}}